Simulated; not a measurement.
{"material": "4 layers of MoSe₂, stacked as AbA BcB AbA BaB", "series": ["4 layers of MoSe₂: the stacking changes"], "method": "Plane-wave PAW DFT in VASP, with static nuclei and a dipole correction, for a free-standing stack. It's relaxed in r²SCAN+rVV10 at 380 eV and 12×12 k-points, and again in each of rev-vdW-DF2, optB86b-vdW and LDA, on that method's own lattice. The lattice is the lone layer's. HSE06-D3(BJ) gives single points on the r²SCAN+rVV10 structures, at 350 eV and 6×6 k-points. Levels are generalised Kohn–Sham ones, on the mesh and the lines of symmetry, or for HSE06 on its mesh and at the main method's edges and valleys. Spin–orbit coupling is left out unless it's named, and starts with spin were tried in r²SCAN+rVV10. Each layer's type of structure is assumed, and it may never have been made in that form. The stacking is chosen, and keeps its threefold symmetry. It needn't be the lowest. The FFT grids are set by hand, so that compared runs share them, and VASP warns wherever one is under its accurate size.", "definitions": "A stacking's letters are its planes' sites from the bottom, with capitals for the anions and a space between layers. Two layers are parallel if the sites run the same way from the first plane of each to its second. The binding energy is against the layers alone on the same lattice, per area of one interface, and a spacing is between the facing planes of atoms. The potential's step is the electrostatic potential in the vacuum above less that below, and so is positive where the dipole points up. An electron's vacuum level is that much higher below than above. The polarisation is the dipole per area, which is ε₀ times the step. The moved electrons are those that cross the middle of a gap as the layers are put together.", "known_errors": ["Against measurements, r²SCAN+rVV10's mean absolute error, as a share of their mean, is 16% for the steps of BN's and four dichalcogenides' parallel stacks of 2 to 6 layers (chiefly Wang et al., arXiv:2108.07659, and Cao et al., arXiv:2407.20303; 14 values, mostly too low; 18% in changes between like cases, with 13 of 16 the right way; mark met); 0.3% for hexagonal layers' lattice constants, against their bulk crystals' (11 values, mostly too high; 2.2% in changes between like cases, with 53 of 53 the right way; mark met); 1.6% for the distances between layers' middles, against their bulk crystals' (13 values, mostly too high; 3.4% in changes between like cases, with 67 of 67 the right way; mark met). The marks are our own, and were set beforehand.", "r²SCAN+rVV10's steps are 10% off measured ones in bilayers and 20% in thicker stacks, for BN and dichalcogenides. It puts MoS₂'s above those of WS₂, MoSe₂ and WSe₂, where the one study of all four puts it lowest.", "The LDA has no long-range dispersion. Its binding energies in an early sample of bilayers differ from r²SCAN+rVV10's by 34% (144 cases, mostly below, and 50% at worst).", "Band edges and gaps weren't checked against measurements. These methods' gaps, HSE06's included, are usually under a free layer's quasiparticle gap."], "layers": [{"layer": "MoSe₂", "structure": "trigonal prismatic (H)", "r²SCAN+rVV10": {"own_lattice_constant_A": 3.302, "strain_percent": 0.0, "size_of_its_own_step_V": 0.0}}], "each_layer_against_the_one_below": ["parallel", "parallel", "antiparallel"], "lattice_constant_A": {"r²SCAN+rVV10": 3.302, "rev-vdW-DF2": 3.294, "optB86b-vdW": 3.291, "LDA": 3.244}, "binding_energy_meV_per_A2": {"r²SCAN+rVV10": 21.84, "LDA": 13.13}, "spacings_from_the_bottom_A": {"r²SCAN+rVV10": [3.253, 3.246, 3.255], "rev-vdW-DF2": [3.153, 3.155, 3.162], "optB86b-vdW": [3.166, 3.168, 3.173], "LDA": [3.041, 3.048, 3.047]}, "potential's_step_mV": {"r²SCAN+rVV10": 0.6, "rev-vdW-DF2": -0.2, "optB86b-vdW": -0.3, "LDA": -0.9, "HSE06-D3(BJ)": 0.5}, "methods_agree_on_its_sign": "too small to tell", "polarisation_pC_per_m": {"r²SCAN+rVV10": 0.005, "rev-vdW-DF2": -0.002, "optB86b-vdW": -0.003, "LDA": -0.008, "HSE06-D3(BJ)": 0.004}, "rise_of_the_mean_potential_at_the_atoms_from_each_layer_to_the_next_mV": {"r²SCAN+rVV10": [-38.3, 46.3, -6.9], "rev-vdW-DF2": [-40.8, 50.4, -9.2], "rev-vdW-DF2 with spin–orbit coupling": [-40.9, 50.3, -9.0], "optB86b-vdW": [-39.5, 48.1, -8.2], "LDA": [-49.7, 62.5, -12.7], "HSE06": [-36.8, 45.1, -7.3]}, "electrons_moved_up_across_each_gap_1e12_per_cm2": {"r²SCAN+rVV10": [1.41, -1.53, 0.1]}, "gap_eV": {"r²SCAN+rVV10": 1.122, "rev-vdW-DF2": 0.931, "rev-vdW-DF2 with spin–orbit coupling": 0.913, "optB86b-vdW": 0.957, "LDA": 0.841, "HSE06": 1.54}, "valence_and_conduction_edges_against_the_vacuum_above_eV": {"r²SCAN+rVV10": [-5.224, -4.102], "rev-vdW-DF2": [-5.213, -4.282], "rev-vdW-DF2 with spin–orbit coupling": [-5.196, -4.284], "optB86b-vdW": [-5.18, -4.222], "LDA": [-5.16, -4.319], "HSE06": [-5.424, -3.884]}, "their_places": {"r²SCAN+rVV10": ["Γ, with 12%, 48%, 34% and 6% on the layers from the bottom", "0.56 of the way from Γ to K, with 10%, 25%, 43% and 22% on the layers from the bottom"], "rev-vdW-DF2 with spin–orbit coupling": ["Γ, with 13%, 50%, 32% and 5% on the layers from the bottom", "0.56 of the way from Γ to K, with 11%, 26%, 43% and 20% on the layers from the bottom"], "HSE06": ["Γ, with 12%, 47%, 35% and 6% on the layers from the bottom", "0.56 of the way from Γ to K, with 10%, 26%, 42% and 22% on the layers from the bottom"]}, "r²SCAN+rVV10_structure": {"cell_A": [[2.8598, -1.6511, 0.0], [2.8598, 1.6511, 0.0], [0.0, 0.0, 37.0]], "fractional_positions": {"Se": "0.0000 0.0000 0.1886; 0.0000 0.0000 0.2784; 0.3333 0.3333 0.3663; 0.3333 0.3333 0.4561; 0.0000 0.0000 0.5438; 0.0000 0.0000 0.6337; 0.3333 0.3333 0.7216; 0.3333 0.3333 0.8114", "Mo": "0.3333 0.3333 0.2335; 0.6667 0.6667 0.4112; 0.3333 0.3333 0.5887; 0.0000 0.0000 0.7666"}}, "run_times": ["r²SCAN+rVV10 relaxation in VASP, 3 runs (3 atoms): 43 to 107 s each on 8 vCPUs (AMD EPYC).", "r²SCAN+rVV10 relaxation in VASP (12 atoms): 721 s on 16 vCPUs (AMD EPYC).", "r²SCAN+rVV10 single point and bands in VASP (12 atoms): 276 s on 32 vCPUs (AMD EPYC).", "rev-vdW-DF2 relaxation in VASP, 3 runs (3 to 12 atoms): 55 to 459 s each on 8 vCPUs (AMD EPYC, Intel Xeon).", "rev-vdW-DF2 single point and bands in VASP (12 atoms): 200 s on 16 vCPUs (AMD EPYC).", "rev-vdW-DF2 single point and bands with spin–orbit coupling in VASP (12 atoms): 723 s on 32 vCPUs (AMD EPYC).", "optB86b-vdW relaxation in VASP, 3 runs (3 to 12 atoms): 57 to 520 s each on 8 vCPUs (AMD EPYC).", "optB86b-vdW single point and bands in VASP (12 atoms): 144 s on 16 vCPUs (Intel Xeon).", "LDA relaxation in VASP, 3 runs (3 to 12 atoms): 30 to 422 s each on 8 vCPUs (AMD EPYC, Intel Xeon).", "LDA single point and bands in VASP (12 atoms): 112 s on 16 vCPUs (Intel Xeon).", "r²SCAN+rVV10 single points with spin in VASP (12 atoms): 714 s on 16 vCPUs (AMD EPYC).", "r²SCAN+rVV10 single points of the layers, together and alone, in VASP (12 atoms): 361 s on 16 vCPUs (AMD EPYC).", "HSE06-D3(BJ) single point in VASP (12 atoms): 667 s on 32 vCPUs (AMD EPYC)."]}